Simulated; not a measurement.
{"formula": "C16H12CoN8", "space_group": "P-1", "property": "band gap and magnetic moments under pressure", "method": {"name": "r²SCAN+rVV10, from cells of slightly less and more volume with the shape and atoms relaxed, at 0 K", "program": "dft", "known_error": "In our tests of r²SCAN on nine mostly stiff crystals without moments, the gap's dE/d ln V was on average 1.0 eV from the measured one and its dE/dP 7 meV per GPa, though a soft crystal's error per GPa can be many times that, and those tests say nothing of a magnet's slopes."}, "notes": ["Its molecules, chains or layers are only weakly bound to one another, so the modulus, and any slope per GPa, is rough.", "The remaining notes are on the crystal's structure and ground state.", "Without a U, the gap in r²SCAN+rVV10 of a compound with moments on an open d shell can be several times too narrow.", "r²SCAN+rVV10 can choose the wrong magnetic order, or give one to a crystal that really has none."], "caution": "Some of these results are doubtful; see the notes after them.", "structure": {"cell": {"a": 6.969, "b": 7.297, "c": 9.176, "alpha": 76.49, "beta": 69.9, "gamma": 62.5}, "sites": [["Co", "1a", 0, 0, 0], ["C", "2i", 0.0099, 0.4232, 0.4545], ["C", "2i", 0.0577, 0.1118, 0.2922], ["C", "2i", 0.1448, 0.7842, 0.6004], ["C", "2i", 0.1681, 0.6312, 0.522], ["C", "2i", 0.2083, 0.3231, 0.3407], ["C", "2i", 0.2321, 0.1719, 0.26], ["C", "2i", 0.283, 0.2707, 0.8738], ["C", "2i", 0.3217, 0.5516, 0.8991], ["N", "2i", 0.0846, 0.9493, 0.2175], ["N", "2i", 0.1943, 0.1622, 0.8906], ["N", "2i", 0.2647, 0.7139, 0.9392], ["N", "2i", 0.4034, 0.3731, 0.8464], ["H", "2i", 0.0115, 0.1257, 0.7137], ["H", "2i", 0.2477, 0.8416, 0.1907], ["H", "2i", 0.2832, 0.8279, 0.5751], ["H", "2i", 0.3277, 0.5581, 0.4378], ["H", "2i", 0.3508, 0.3603, 0.3137], ["H", "2i", 0.3901, 0.0972, 0.1747]], "relaxed_in": "r²SCAN+rVV10", "starting_structure": "a measured one from the Crystallography Open Database"}, "values": {"gap_slope_with_pressure_meV_per_GPa": -79.8, "gap_slope_with_log_volume_eV": 1.0, "least_direct_gap_slope_with_log_volume_eV": 0.99, "log_moment_slope_with_log_volume": -0.01, "hydrostatic_bulk_modulus_GPa": 12.5}, "ground_state": {"method": "r²SCAN+rVV10", "program": "dft", "energy_above_hull_meV_per_atom": 222, "band_gap_eV": 1.44, "magnetic_order": "antiferromagnetic"}, "notes_on_the_results": {"notes": ["With 2% less and more volume (steps of 0.02 in ln V), and the shape and atoms relaxed, in the same magnetic order, the pressure changes by +0.26 and −0.24 GPa, which is a bulk modulus of 12.5 GPa. Each 1% of volume changes a by −0.09%, b by 0.12% and c by 0.45%, and the angles too.", "The r²SCAN+rVV10 gap changes by −20 meV when squeezed and by +20 meV when stretched, so dE/d ln V is 1.00 eV and dE/dP is −79.8 meV per GPa.", "The least direct gap changes by −20 meV when squeezed and by +20 meV when stretched, so its dE/d ln V is 0.99 eV and its dE/dP is −78.9 meV per GPa.", "The integral of the spin density's size, which is 0.09 μB per atom, changes by +0.01% when squeezed and by −0.03% when stretched, so d ln m/d ln V is −0.01.", "A slope of under 1 eV in the volume is within the method's error, so even its sign is unsure.", "The remaining notes are on the crystal's structure and ground state.", "Its volume ends 6% smaller than in the measured structure from which it began. The calculation leaves out thermal and zero-point expansion."]}, "run_times": {"this_property": ["r²SCAN+rVV10 relaxation in a fixed cell, 11 runs (74 atoms, 60 k-points, spin-polarised): from 63 s (3 steps) to 5.2 min (9 steps) on 16 vCPUs (AMD EPYC), summing to 28 min.", "r²SCAN+rVV10 single point with band energies, 3 runs (74 atoms, 60 k-points, bands at 48 k-points, spin-polarised): 84 to 98 s each on 16 vCPUs (AMD EPYC), summing to 4.5 min.", "Together these used 8.7 vCPU-hours."]}}